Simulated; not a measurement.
{"formula": "SmB3O6", "space_group": "C2/c", "property": "Seebeck coefficient against doping and temperature", "of": {"carriers": "holes"}, "method": {"name": "Boltzmann equation at a constant relaxation time, on r²SCAN's bands with spin–orbit coupling", "program": "VASP 6.6.1 and BoltzTraP2 26.3.1", "known_error": "In our only tests with gaps over 1 eV in r²SCAN, on three oxides and TiCoSb, whose gaps reach 2.2 eV, it fell short of all 14 measured coefficients, typically by a third."}, "notes": ["The bands are VASP's, with its own PAW files, since our DFT code can't give spin–orbit coupling with the PAW files that we made to hold 4f in the core. So their gap without the coupling can differ from the ground state's.", "BoltzTraP2 interpolated the bands from 305 k-points that symmetry leaves distinct, and misses further points near the edges by about 1 meV.", "Each mass is that of one parabolic band with as many holes and the same conductivity or Seebeck coefficient.", "The values without an axis are for grains of all orientations side by side. In so low a symmetry the axes are the conductivity's principal ones, which are found anew at each doping and temperature.", "While one sign of carrier conducts, the coefficient depends on how the relaxation time changes with energy, and not on its length. The second set of values has scattering in proportion to the density of states, which in doped crystals missed measurements by more, nearly always falling short, and sometimes had the wrong sign.", "Doping only moves the Fermi level in the static crystal's bands, which is crude at 10²¹ per cm³. Phonon drag and polarons are left out, and whether the crystal can be so doped or so heated isn't calculated.", "The remaining notes are on the crystal's structure and ground state.", "A real form can lie above another if it is made at high pressure or temperature. DFT can also misrank two forms, as r²SCAN puts rutile above anatase, and hcp Co above bcc.", "Sm is calculated as trivalent, with its 4f electrons held in the core, so their moment and levels are left out. Its PAW file is pslibrary's, regenerated with an added f projector that was set by agreement with VASP.", "Sm's empty 4f level may really lie below the conduction band, and narrow the gap.", "The gap in r²SCAN is usually too narrow, unless a real 4f level lies inside it."], "caution": "Some of these results are doubtful; see the notes after them.", "structure": {"cell": {"a": 9.711, "b": 8.047, "c": 6.284, "beta": 126.3}, "sites": [["Sm", "4e", 0, 0.1995, 0.25], ["B", "4e", 0, 0.7796, 0.25], ["B", "8f", 0.2251, 0.4347, 0.0864], ["O", "8f", 0.1051, 0.1104, 0.7092], ["O", "8f", 0.1018, 0.3127, 0.9945], ["O", "8f", 0.2003, 0.4092, 0.503]], "relaxed_in": "r²SCAN", "starting_structure": "a measured one from the Crystallography Open Database"}, "values": {"net_doping_per_cm3": [1e+18, 1e+19, 1e+20, 1e+21], "seebeck_coefficient_microvolt_per_K": {"300 K": [656, 458, 264, 102], "600 K": [748, 550, 353, 167], "900 K": [793, 594, 396, 203]}, "seebeck_coefficient_with_scattering_by_density_of_states_microvolt_per_K": {"300 K": [601, 403, 211, 55], "600 K": [692, 494, 298, 121], "900 K": [747, 548, 351, 164]}, "seebeck_coefficient_by_axis_microvolt_per_K": {"best conducting": {"300 K": [662, 464, 269, 108], "600 K": [754, 556, 359, 172], "900 K": [795, 597, 399, 204]}, "second": {"300 K": [638, 440, 244, 66], "600 K": [705, 507, 309, 187], "900 K": [819, 621, 423, 231]}, "third": {"300 K": [657, 460, 268, 119], "600 K": [766, 568, 371, 117], "900 K": [748, 549, 351, 158]}}, "conductivity_over_relaxation_time_1e18_per_ohm_m_s": {"300 K": [0.012, 0.12, 1.2, 11], "600 K": [0.01, 0.1, 1.0, 9.3], "900 K": [0.0088, 0.088, 0.88, 8.2]}, "conductivity_over_relaxation_time_by_axis_1e18_per_ohm_m_s": {"best conducting": {"300 K": [0.024, 0.24, 2.4, 22], "600 K": [0.021, 0.21, 2.1, 20], "900 K": [0.019, 0.19, 1.9, 18]}, "second": {"300 K": [0.0076, 0.076, 0.74, 5.2], "600 K": [0.005, 0.05, 0.48, 4.4], "900 K": [0.0044, 0.044, 0.44, 4.3]}, "third": {"300 K": [0.005, 0.05, 0.49, 4.6], "600 K": [0.0046, 0.046, 0.46, 3.7], "900 K": [0.0035, 0.035, 0.34, 2.8]}}, "fermi_level_below_the_valence_band_top_eV": {"300 K": [-0.13, -0.07, -0.01, 0.09], "600 K": [-0.33, -0.21, -0.09, 0.06], "900 K": [-0.54, -0.36, -0.18, 0.01]}, "conductivity_mass_in_electron_masses": {"300 K": [2.3, 2.3, 2.3, 2.7], "600 K": [2.7, 2.7, 2.8, 3.0], "900 K": [3.2, 3.2, 3.2, 3.4]}, "seebeck_mass_in_electron_masses": {"300 K": [3.5, 3.5, 3.5, 3.7], "600 K": [3.6, 3.6, 3.6, 3.6], "900 K": [3.4, 3.4, 3.4, 3.3]}, "highest_power_factor_over_relaxation_time_1e10_W_per_m_K2_s": {"300 K": 12, "600 K": 26, "900 K": 34}, "doping_at_that_power_factor_per_cm3": {"300 K": 5e+20, "600 K": 1e+21, "900 K": 1e+21}, "seebeck_coefficient_at_that_power_factor_microvolt_per_K": {"300 K": 138, "600 K": 167, "900 K": 203}, "gap_of_these_bands_eV": 6.27}, "ground_state": {"method": "r²SCAN", "program": "our DFT code", "energy_above_hull_meV_per_atom": 17, "magnetic_order_without_4f_moments": "none"}, "notes_on_the_results": {"notes": ["The bands have a gap of 6.27 eV, against a gap of 6.29 eV without spin–orbit coupling. The 4f electrons of Sm are held in the core. That leaves out their moments, which would scatter the carriers, and their levels, which may lie in the gap and trap them.", "Within 0.3 eV of their top, the valence bands have maxima at a point near k = (0, 0.75, 0) (2 valleys) and at the zone-boundary point k = (0, 1, 0) (one valley, 0.20 eV lower). Here k is in the reciprocal axes of the conventional cell. Valleys with a barrier of under 15 meV between them count as one.", "The highest power factor is sought among the dopings of 10¹⁷ to 10²¹ per cm³ that give the coefficient the carriers' own sign, and leave the Fermi level within 0.5 eV of the gap. At 600 and 900 K it is still rising at one of those limits.", "The remaining notes are on the crystal's structure and ground state.", "The crystal lies 17 meV per atom above another structure of this formula, one from the Materials Project in space group Pnma."]}, "run_times": {"this_property": ["VASP, r²SCAN single point (20 atoms, 3×3×3 k-mesh, light settings): 85 s on 4 vCPUs (AMD EPYC).", "VASP, r²SCAN single point (20 atoms, 96 k-points): 2.7 min on 16 vCPUs (AMD EPYC).", "VASP, r²SCAN single point with band energies (20 atoms, 45 k-points, bands at 166 k-points): 3.9 min on 16 vCPUs (Intel Xeon).", "VASP, r²SCAN+SOC single point with band energies, 2 runs (20 atoms, 45 k-points): 24 min (bands at 68 k-points) and 77 min (bands at 277 k-points) on 16 vCPUs (AMD EPYC).", "BoltzTraP2, band interpolation and Boltzmann transport (20 atoms, 14 bands, 305 irreducible k-points): 6 s on 4 vCPUs (AMD EPYC).", "BoltzTraP2, band interpolation and search for valleys (20 atoms, 14 bands, 305 irreducible k-points): 2 s on 4 vCPUs (AMD EPYC).", "Together these used 29 vCPU-hours."]}}